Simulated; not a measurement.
{"material": "amorphous SiO₂/largely crystalline HfO₂ with an oxide layer of 75% Th and 25% B", "family": "dipole layers between amorphous silica and largely crystalline hafnia", "design": {"dopant": "B", "codopant": "Th", "share": 75}, "added_cations_1e14_per_cm2": {"B": 1.81, "Th": 5.44}, "method": "Learned potentials made this structure. NEP89 quenched the two films, and PET-MAD relaxed them, and then, with every mass set to 25 u, melted the middle of the stack at 5000 K, held it at 3200 K for 4.5 ps, cooled it to 1400 K in 9 ps and then to 100 K, and relaxed it. r²SCAN at 500 eV (PAW, Γ point, dipole correction) then relaxed it for up to 12 steps, towards 0.12 eV/Å. Atoms tagged 0 stayed where the potentials put them, and those tagged 2 moved as one body. The undoped stacks' and crystalline oxides' values were calculated beforehand in the DFT code, with the same PAW files. A threshold shift is the vacuum step of a blank, which is the same stack with a layer of HfO₂, less this stack's.", "check_against_measurements": "This method missed its check: for six elements, differences between mean shifts were 0.32 V off, where 0.25 was allowed and predicting no change gives 0.44. That supports a large change's direction, and not its size. The other quantities are unchecked. No measured shift was compared for B. No measured shift was compared for Th.", "limits": "There is no silicon channel, gate metal or fixed charge, and the layer was put at the interface by hand. The potentials have no explicit long-range electrostatics. PET-MAD's energies favour large dipoles more than r²SCAN's do, so it probably exaggerates differences between layers. The slab's free faces can set its gap. The melt's height is fixed by an assumed volume for each oxide, which the added thickness mostly repeats.", "note": "This is one small glass. Its step scatters from glass to glass by 0.6 to 1.2 V, depending on the layer, so only the mean of many is a prediction. A state's shares are as the DFT code divides it among the atoms, and another division would give other shares.", "zero_of_the_shifts": "The blank only adds HfO₂ to HfO₂, which should shift nothing, yet its vacuum step lies 0.26 ± 0.05 V from that of the stack with no layer, for an unknown cause. So the zero of these shifts is unsure by about that much, and those from the blank were mostly more negative than the measured ones.", "threshold_shift_of_all_cells_V": {"mean": -0.376, "standard_error": 0.064, "cells": 128, "mean_from_the_stack_with_no_layer": -0.111}, "r2SCAN": {"vacuum_step_hafnia_less_silica_eV": -1.001, "slab_gap_eV": 4.254, "highest_filled_state_shares": {"O": 0.93, "Si": 0.01, "Hf": 0.01, "Th": 0.05, "B": 0.0}, "lowest_empty_state_shares": {"O": 0.4, "Si": 0.0, "Hf": 0.57, "Th": 0.02, "B": 0.0}, "threshold_shift_V": -0.265, "largest_force_left_eV_per_angstrom": 0.116, "dopants": {"B": {"effective_coordination_number": 2.99, "oxygen_bond_angstrom": 1.364, "share_of_its_oxygens_on_Si": 0.5, "share_of_its_oxygens_on_Hf": 0.33}, "Th": {"effective_coordination_number": 5.34, "oxygen_bond_angstrom": 2.312, "share_of_its_oxygens_on_Si": 0.44, "share_of_its_oxygens_on_Hf": 0.48}}, "Si_O_Si_bridges": 41, "oxygens_on_one_Si": 14, "O_O_bonds": 0}, "structure_from_the_learned_potentials": {"cell_angstrom": [10.5, 10.5, 30.0], "elements": "O O Si O O O O O O Si Si O Si Si Si O O O Si O O O Si O O O Si Si O O Si O O O Si O Si O O Si O O O O O Si O Si O Si Si O O Si Si Si O O O O O Si O O O O Si Si O O O O Hf O O Hf Hf O O Hf O O O Hf O O O O O O O O O Hf O O O Hf Hf O O Hf O Hf O O Hf O Hf O Hf O O O Hf O Hf Hf O O O O O Hf Hf O Hf Hf Hf Hf O O O O O O Hf O O O O Hf O O O O Th Th O O O Th O O Th O B O O O O Th B Th O O O", "tags": "01111011100000101111101111100001011011100010001001100011011011101101010121122121111122211211222211222111122221212111122222112112111111221122222211111111111111111111111", "positions_angstrom": [[4.499, 5.243, 8.319], [2.116, 2.354, 9.858], [7.844, 4.396, 12.163], [8.882, 5.614, 14.756], [0.754, 0.274, 10.334], [5.368, 9.921, 8.149], [6.816, 5.008, 13.269], [9.948, 1.466, 12.278], [0.177, 7.262, 13.816], [0.792, 3.009, 8.97], [7.914, 2.068, 6.695], [8.447, 5.785, 8.828], [2.76, 0.124, 5.955], [0.438, 2.083, 6.185], [7.766, 6.449, 10.13], [2.792, 8.955, 5.541], [3.625, 6.471, 10.487], [8.031, 8.036, 10.126], [0.548, 8.416, 12.756], [8.461, 5.677, 11.38], [9.728, 8.785, 11.915], [0.823, 3.657, 5.8], [2.286, 0.775, 10.441], [5.832, 1.36, 10.119], [8.746, 0.162, 10.295], [7.149, 9.67, 12.015], [7.301, 5.283, 14.808], [3.788, 9.513, 8.342], [1.086, 4.467, 8.251], [6.609, 2.054, 5.69], [2.963, 7.455, 6.372], [6.184, 6.129, 10.145], [4.731, 3.863, 6.065], [5.009, 2.194, 12.481], [4.734, 5.452, 9.902], [4.02, 1.155, 5.536], [3.278, 7.214, 11.92], [0.497, 6.151, 16.144], [5.548, 8.411, 16.897], [8.201, 5.135, 7.371], [9.337, 1.757, 5.942], [6.716, 5.608, 6.802], [6.456, 6.61, 15.394], [8.079, 3.522, 7.399], [2.84, 0.066, 7.574], [6.01, 0.874, 8.564], [7.09, 3.378, 11.16], [5.057, 2.26, 6.222], [9.622, 5.495, 6.601], [9.94, 1.172, 10.684], [5.608, 2.706, 11.086], [3.342, 8.028, 7.849], [1.396, 0.926, 5.494], [5.08, 5.308, 6.79], [2.178, 0.371, 13.607], [10.475, 5.88, 14.627], [7.493, 1.018, 7.886], [4.645, 3.963, 10.59], [1.772, 7.872, 11.834], [1.676, 6.366, 6.389], [4.323, 8.356, 12.322], [6.822, 8.212, 15.843], [10.012, 2.651, 9.921], [4.261, 6.503, 5.992], [3.334, 10.126, 9.854], [0.886, 4.669, 14.045], [0.707, 5.04, 6.738], [8.403, 9.276, 11.123], [0.707, 1.94, 7.767], [3.27, 5.946, 12.959], [5.08, 1.998, 7.835], [2.644, 0.808, 12.062], [9.085, 4.648, 22.966], [2.163, 10.118, 20.669], [9.108, 3.086, 17.088], [3.834, 2.061, 24.072], [7.334, 2.062, 24.074], [3.822, 2.401, 18.902], [5.583, 6.01, 24.447], [2.041, 9.032, 18.686], [0.218, 9.935, 19.035], [5.527, 10.091, 20.826], [9.259, 7.422, 20.032], [8.927, 8.915, 18.239], [0.33, 8.784, 22.69], [9.086, 3.206, 24.496], [3.833, 8.784, 22.688], [5.441, 1.264, 15.204], [7.252, 10.105, 18.814], [3.837, 6.062, 22.488], [5.507, 4.893, 20.81], [8.288, 8.238, 16.483], [7.328, 8.783, 22.689], [9.078, 9.896, 22.974], [7.331, 6.064, 22.488], [9.079, 0.762, 24.446], [2.046, 2.125, 20.605], [0.318, 6.262, 20.386], [5.581, 9.9, 22.977], [7.338, 3.534, 22.68], [2.082, 3.203, 24.49], [0.265, 0.892, 20.375], [5.715, 2.128, 20.549], [5.557, 3.572, 19.178], [9.097, 4.943, 20.825], [0.334, 6.064, 22.487], [5.586, 4.65, 22.965], [5.582, 0.765, 24.453], [0.33, 7.307, 24.077], [9.043, 10.247, 20.931], [3.832, 7.308, 24.076], [3.944, 7.619, 18.737], [9.078, 8.452, 24.501], [1.933, 7.425, 20.123], [9.213, 3.716, 18.947], [0.337, 7.885, 17.793], [7.406, 6.274, 20.299], [0.332, 2.061, 24.07], [2.081, 6.008, 24.443], [3.836, 3.532, 22.678], [2.082, 0.761, 24.444], [0.33, 0.813, 22.487], [3.43, 10.259, 14.427], [7.336, 0.814, 20.424], [7.328, 7.308, 24.078], [2.22, 4.886, 20.764], [2.046, 3.471, 19.067], [2.081, 9.895, 22.972], [5.63, 8.775, 19.125], [3.821, 6.286, 20.346], [5.593, 7.383, 20.637], [8.794, 2.171, 20.144], [0.376, 2.27, 18.808], [1.959, 10.438, 17.09], [3.839, 0.813, 22.489], [2.081, 8.451, 24.499], [3.82, 0.971, 20.4], [0.41, 4.885, 18.876], [7.329, 0.814, 22.49], [0.334, 3.533, 22.676], [5.579, 8.455, 24.506], [2.085, 4.647, 22.965], [9.082, 6.01, 24.445], [5.584, 3.208, 24.491], [9.125, 0.225, 17.017], [3.996, 4.988, 18.633], [0.326, 1.526, 16.457], [4.25, 6.403, 16.697], [3.783, 4.677, 15.446], [9.325, 1.858, 14.531], [7.216, 7.556, 18.751], [3.838, 1.172, 16.724], [2.334, 7.562, 16.739], [0.985, 9.778, 13.561], [2.93, 3.948, 13.631], [1.863, 1.757, 14.427], [9.424, 2.288, 13.245], [6.882, 4.023, 15.678], [6.101, 2.202, 17.778], [3.984, 10.231, 18.705], [6.609, 9.259, 14.671], [7.421, 1.857, 16.033], [1.005, 7.187, 16.834], [5.33, 10.212, 13.095], [8.992, 3.54, 12.89], [2.192, 2.837, 17.048], [7.333, 4.669, 18.922]]}, "structure_after_r2SCAN": {"cell_angstrom": [10.5, 10.5, 30.0], "elements": "O O Si O O O O O O Si Si O Si Si Si O O O Si O O O Si O O O Si Si O O Si O O O Si O Si O O Si O O O O O Si O Si O Si Si O O Si Si Si O O O O O Si O O O O Si Si O O O O Hf O O Hf Hf O O Hf O O O Hf O O O O O O O O O Hf O O O Hf Hf O O Hf O Hf O O Hf O Hf O Hf O O O Hf O Hf Hf O O O O O Hf Hf O Hf Hf Hf Hf O O O O O O Hf O O O O Hf O O O O Th Th O O O Th O O Th O B O O O O Th B Th O O O", "tags": "01111011100000101111101111100001011011100010001001100011011011101101010121122121111122211211222211222111122221212111122222112112111111221122222211111111111111111111111", "positions_angstrom": [[4.499, 5.243, 8.319], [2.123, 2.357, 9.851], [7.874, 4.261, 12.111], [8.923, 5.483, 14.593], [0.795, 0.23, 10.208], [5.368, 9.921, 8.149], [6.823, 4.803, 13.228], [10.014, 1.328, 12.193], [0.218, 7.212, 13.828], [0.792, 3.009, 8.97], [7.914, 2.068, 6.695], [8.447, 5.785, 8.828], [2.76, 0.124, 5.955], [0.438, 2.083, 6.185], [7.778, 6.38, 10.165], [2.792, 8.955, 5.541], [3.645, 6.423, 10.509], [8.006, 7.968, 10.195], [0.605, 8.346, 12.754], [8.498, 5.567, 11.379], [9.821, 8.713, 11.859], [0.823, 3.657, 5.8], [2.301, 0.763, 10.393], [5.802, 1.31, 10.121], [8.802, 0.061, 10.192], [7.298, 9.729, 12.05], [7.352, 5.16, 14.735], [3.788, 9.513, 8.342], [1.086, 4.467, 8.251], [6.609, 2.054, 5.69], [2.963, 7.455, 6.372], [6.203, 6.039, 10.175], [4.731, 3.863, 6.065], [4.997, 2.176, 12.459], [4.74, 5.413, 9.904], [4.02, 1.155, 5.536], [3.355, 7.158, 11.959], [0.49, 5.897, 16.067], [5.648, 8.224, 16.839], [8.201, 5.135, 7.371], [9.337, 1.757, 5.942], [6.716, 5.608, 6.802], [6.504, 6.507, 15.227], [8.079, 3.522, 7.399], [2.84, 0.066, 7.574], [6.01, 0.874, 8.564], [7.096, 3.3, 11.073], [5.057, 2.26, 6.222], [9.622, 5.495, 6.601], [9.97, 1.094, 10.592], [5.599, 2.67, 11.062], [3.342, 8.028, 7.849], [1.396, 0.926, 5.494], [5.08, 5.308, 6.79], [2.213, 0.32, 13.54], [10.518, 5.759, 14.517], [7.493, 1.018, 7.886], [4.632, 3.914, 10.568], [1.85, 7.815, 11.865], [1.676, 6.366, 6.389], [4.414, 8.312, 12.303], [6.891, 8.07, 15.756], [10.011, 2.612, 9.901], [4.261, 6.503, 5.992], [3.358, 10.114, 9.844], [0.919, 4.594, 13.841], [0.707, 5.04, 6.738], [8.478, 9.228, 11.115], [0.707, 1.94, 7.767], [3.376, 5.91, 13.009], [5.08, 1.998, 7.835], [2.645, 0.78, 12.007], [9.218, 4.306, 22.873], [2.294, 9.785, 20.569], [9.243, 2.826, 17.01], [3.967, 1.72, 23.979], [7.467, 1.72, 23.981], [3.954, 2.126, 18.866], [5.716, 5.669, 24.354], [2.177, 8.743, 18.609], [0.346, 9.683, 18.909], [5.664, 9.764, 20.745], [9.36, 7.102, 20.007], [9.034, 8.667, 18.112], [0.463, 8.443, 22.597], [9.22, 2.864, 24.403], [3.966, 8.442, 22.594], [5.558, 1.159, 15.082], [7.375, 9.8, 18.735], [3.971, 5.72, 22.395], [5.622, 4.557, 20.736], [8.37, 8.005, 16.372], [7.461, 8.441, 22.596], [9.211, 9.555, 22.88], [7.465, 5.722, 22.395], [9.212, 0.42, 24.353], [2.164, 1.793, 20.53], [0.444, 5.966, 20.293], [5.714, 9.559, 22.883], [7.471, 3.192, 22.587], [2.216, 2.862, 24.397], [0.368, 0.589, 20.286], [5.86, 1.806, 20.459], [5.687, 3.272, 19.11], [9.245, 4.614, 20.736], [0.467, 5.723, 22.394], [5.719, 4.308, 22.872], [5.715, 0.424, 24.36], [0.464, 6.966, 23.983], [9.176, 9.916, 20.837], [3.965, 6.966, 23.983], [4.06, 7.332, 18.656], [9.211, 8.11, 24.408], [2.067, 7.108, 20.052], [9.352, 3.431, 18.887], [0.441, 7.571, 17.768], [7.544, 5.972, 20.204], [0.465, 1.719, 23.977], [2.214, 5.667, 24.35], [3.969, 3.191, 22.585], [2.215, 0.42, 24.35], [0.463, 0.472, 22.394], [3.48, 10.223, 14.349], [7.468, 0.497, 20.344], [7.461, 6.966, 23.984], [2.357, 4.56, 20.678], [2.168, 3.162, 19.011], [2.214, 9.554, 22.878], [5.758, 8.47, 19.037], [3.949, 5.974, 20.253], [5.728, 7.052, 20.539], [8.914, 1.85, 20.053], [0.48, 2.001, 18.754], [2.11, 10.146, 16.993], [3.973, 0.472, 22.396], [2.215, 8.109, 24.406], [3.954, 0.663, 20.318], [0.547, 4.6, 18.782], [7.462, 0.472, 22.397], [0.467, 3.192, 22.583], [5.712, 8.113, 24.412], [2.219, 4.306, 22.872], [9.215, 5.669, 24.352], [5.718, 2.866, 24.398], [9.198, -0.028, 16.922], [4.155, 4.705, 18.533], [0.436, 1.216, 16.428], [4.379, 6.107, 16.606], [3.845, 4.415, 15.377], [9.403, 1.681, 14.449], [7.351, 7.248, 18.647], [3.991, 0.903, 16.657], [2.414, 7.196, 16.673], [1.028, 9.718, 13.551], [2.976, 3.827, 13.518], [1.873, 1.696, 14.345], [9.476, 2.123, 13.169], [6.947, 3.978, 15.719], [6.203, 1.904, 17.678], [4.124, 9.948, 18.63], [6.672, 9.178, 14.644], [7.537, 1.76, 15.928], [1.08, 6.871, 16.782], [5.416, 10.174, 13.068], [8.986, 3.356, 12.828], [2.311, 2.484, 17.008], [7.466, 4.358, 18.852]]}, "run_times": ["melt and quench of 2 cells with the learned potential PET-MAD, 64 runs (167 atoms): 2,367 to 5,486 s each on 4 vCPUs (AMD EPYC, Intel Xeon).", "r²SCAN relaxation, 128 runs (167 atoms): 151 to 1,305 s each on 16 vCPUs (AMD EPYC, Intel Xeon).", "HSE06 single point, 4 runs (167 atoms): 779 to 1,494 s each on 16 vCPUs (AMD EPYC, Intel Xeon)."]}